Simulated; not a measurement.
{"formula": "MnCoNiGe", "space_group": "F-43m", "property": "relaxed structure and formation energy", "method": {"name": "r²SCAN", "program": "dft", "known_error": "On magnetic metals in our tests, it missed measured formation enthalpies by 0.08 eV per atom and volumes by 2% on average. Its competing phases and elements may have used any of our builds. Put on one zero, their energies agreed within 0.13 meV per atom in nine of ten, but about one magnetic run in fifty ended in another state."}, "notes": ["A learned potential took the relaxation's first steps, and DFT finished it. No distortion of lower symmetry was looked for, except any that an order of spins or orbitals brings, so the crystal may be unstable against one.", "The hull is built from a list of measured and predicted phases of these elements, in the same method. Most of those were relaxed by a learned potential and then loosely by DFT, which in a few left the potential's cell as it was.", "In our tests the cohesive energies of 22 transition metals missed by 0.4 eV per atom on average, and a compound carries its elements' errors in proportion.", "The states at the Fermi level are averaged over about 0.1 eV.", "Our list of phases has no other structure of this formula, so none was compared.", "r²SCAN puts the magnetic metals Cr, Fe and Co too low in energy beside many of their compounds, so one that has been made can seem unstable, most of all where that element is among its competing phases. In our tests, the formation energies of CoSb, Co₂P, Zr₂Co, HfCo₂, FeGe, FeSi and Cr₃Si lay about 0.1 to 0.2 eV per atom above measured ones, but those of Pt's alloys with Cr or Fe (CrPt₃, FePt, FePt₃ and Fe₃Pt) lay about as far below.", "r²SCAN can give a metal moments that are too large, or that the real one lacks, and can choose the wrong order."], "caution": "Some of these results are doubtful; see the notes after them.", "values": {"formation_energy_eV_per_atom": -0.291, "energy_above_hull_meV_per_atom": 13, "cohesive_energy_eV_per_atom": 4.41, "band_gap_eV": 0.0, "states_at_fermi_level_per_eV_per_atom": 0.25, "unenhanced_sommerfeld_coefficient_mJ_per_K2_per_mol_of_atoms": 0.58, "density_g_per_cm3": 8.43, "volume_Å3_per_atom": 12.08, "magnetic_order": "ferromagnetic", "kind_of_order_is_decided_in_this_method": true, "net_moment_μB_per_formula_unit": 5.97, "dimensions_of_bonding": 3, "is_polar": false, "nearest_neighbours_Å": {"Co–Ge": 2.5, "Mn–Co": 2.5, "Mn–Ni": 2.5}, "neighbours": {"Mn": "4 Co at 2.50 Å, 4 Ni at 2.50 Å and 6 Ge at 2.89 Å", "Co": "4 Ge at 2.50 Å, 4 Mn at 2.50 Å and 6 Ni at 2.89 Å", "Ni": "4 Mn at 2.50 Å, 4 Ge at 2.50 Å and 6 Co at 2.89 Å", "Ge": "4 Co at 2.50 Å, 4 Ni at 2.50 Å and 6 Mn at 2.89 Å"}, "lowest_mixture_of_other_formulas": [{"formula": "Mn2Co3NiGe2", "space_group": "I-42d", "share_of_atoms": 0.667, "formation_energy_eV_per_atom": -0.3, "structure_is_from": "our own calculations"}, {"formula": "Mn6Ni16Ge7", "space_group": "Fm-3m", "share_of_atoms": 0.22, "formation_energy_eV_per_atom": -0.304, "structure_is_from": "the Materials Project"}, {"formula": "MnNiGe", "space_group": "P-62m", "share_of_atoms": 0.068, "formation_energy_eV_per_atom": -0.334, "structure_is_from": "our own calculations"}, {"formula": "Mn2Ni3Ge", "space_group": "P6_3/mmc", "share_of_atoms": 0.045, "formation_energy_eV_per_atom": -0.312, "structure_is_from": "our own calculations"}], "energy_above_that_mixture_meV_per_atom": 13}, "measured": ["Measured on MnGeCoNi (alloy, Fm-3m): saturation moment per atom 1.025 μB (5 K, magnetisation isotherm to 50 kOe)."], "structure": {"cell": {"a": 5.781}, "sites": [["Mn", "4a", 0, 0, 0], ["Co", "4c", 0.25, 0.25, 0.25], ["Ni", "4d", 0.75, 0.75, 0.75], ["Ge", "4b", 0.5, 0.5, 0.5]], "relaxed_in": "r²SCAN", "before_relaxation": {"source": "a calculated one from the Alexandria database", "space_group": "I-4m2", "cell": {"a": 3.786, "c": 6.67}, "sites": [["Mn", "2a", 0, 0, 0], ["Co", "2c", 0, 0.5, 0.25], ["Ni", "2d", 0, 0.5, 0.75], ["Ge", "2b", 0, 0, 0.5]]}}, "notes_on_the_results": {"notes": ["The crystal's relaxation moved far from the starting structure.", "The crystal's relaxation began in space group I-4m2 with 4 atoms in the primitive cell, and ended within 0.03 Å of the higher symmetry of space group F-43m.", "The formation energy is relative to antiferromagnetic δ-Mn (lower in r²SCAN than its usual form), ferromagnetic fcc Co (lower in r²SCAN than its usual form), ferromagnetic fcc Ni and diamond Ge."]}, "run_times": {"relaxation_and_ground_state": ["The learned potential PET-OMat, first guess at the structure, which DFT may not use (4 atoms): 9 s on 4 vCPUs (AMD EPYC).", "r²SCAN single point, 17 runs (spin-polarised): from 5 s (4 atoms, 9×9×9 k-mesh, light settings) to 49 s (16 atoms, 216 k-points, light settings) on 4 vCPUs, summing to 5.3 min.", "r²SCAN single point, 5 runs (spin-polarised): from 11 s (8 atoms, 500 k-points, light settings) to 37 s (16 atoms, 432 k-points) on 16 vCPUs, summing to 1.9 min.", "r²SCAN relaxation, 2 runs (4 atoms, spin-polarised): 21 s (800 k-points, 8 steps) and 35 s (9×9×9 k-mesh, 6 steps) on 4 vCPUs.", "r²SCAN relaxation, 5 runs (spin-polarised): from 11 s (4 atoms, 16×16×16 k-mesh, 4 steps) to 48 s (16 atoms, 210 k-points, 9 steps) on 16 vCPUs (AMD EPYC), summing to 2.4 min.", "r²SCAN single point with band energies, 2 runs (4 atoms, 16×16×16 k-mesh, spin-polarised): 23 s (bands at 145 k-points) and 23 s (bands at 5 k-points) on 4 vCPUs.", "Together these used 99 vCPU-minutes."]}}